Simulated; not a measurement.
{"formula": "K2LiTlSb2", "space_group": "Ibam", "property": "optical response and colour of a metal", "method": {"name": "r²SCAN+rVV10", "program": "dft", "known_error": "In our tests on 21 metals, its reflectance near 633 nm missed the measured one by 4 percentage points in the median, but by 19 to 28 in copper, TiN and AuAl₂, and in an earlier test by 38 in VN."}, "notes": ["The spectrum is that of independent particles, without local fields or spin–orbit coupling. The free electrons' damping isn't calculated, but taken as 0.1 eV. The transitions between bands are smeared by 0.1 eV, and their lifetimes, which would smooth peaks and dips, are left out.", "A reflectance is a flat surface's at normal incidence, and the colour is that of its mirror reflection in daylight. They and ε are means over polarisations. The film is free-standing and has that mean ε, and the sunlight is AM1.5G. The sphere is far smaller than the wavelength, and a value for a range is a mean over photon energy. The dip is the lowest clear local minimum from 390 to 750 nm, and its place is only rough."], "caution": "Some of these results are doubtful; see the notes after them.", "structure": {"cell": {"a": 6.767, "b": 16.208, "c": 7.001}, "sites": [["K", "8j", 0.2481, 0.3296, 0], ["Li", "4a", 0, 0, 0.25], ["Tl", "4b", 0.5, 0, 0.25], ["Sb", "8j", 0.2474, 0.1046, 0]], "relaxed_in": "r²SCAN+rVV10", "starting_structure": "a calculated one from the Alexandria database"}, "values": {"unscreened_plasma_energy_of_free_electrons_eV": null, "polarisation_of_plasmon_and_onset": "none, as they are those of the mean ε", "lowest_plasmon_eV": null, "interband_onset_eV": 0.87, "reflectance_percent": {"450 nm": 31, "550 nm": 30, "633 nm": 36, "650 nm": 36}, "permittivity_at_633_nm": {"ε1": 6.2, "ε2": 10}, "dip_in_reflectance": {"wavelength_nm": 540, "reflectance_percent": 30}, "interband_ε2": {"0.5 eV": 0.26, "0.75 eV": 0.51, "1 eV": 2.8, "1.25 eV": 9.1, "1.5 eV": 14, "2 eV": 10, "3 eV": 7.6, "5 eV": 6.9}, "colour_CIELAB": {"L*": 64, "a*": 4, "b*": 1, "C*": 4}, "sunlight_absorbed_by_an_opaque_piece_percent": 64, "daylight_through_a_10_nm_film_percent": 46, "width_of_hyperbolic_range_eV": 0.0, "absorption_of_a_small_sphere_in_water_um2_per_um3": {"400 to 700 nm": 14, "700 to 1350 nm": 3.6}, "mean_interband_ε2_from_800_to_2500_nm": 5.2}, "ground_state": {"method": "r²SCAN+rVV10", "program": "dft", "energy_above_hull_meV_per_atom": 0, "magnetic_order": "none"}, "notes_on_the_results": {"notes": ["In this method it is a semimetal, whose few free carriers depend on how the Fermi level is smeared. Their plasma energy comes out about 0.6 eV (0.7 along a, 0.2 along b and 0.6 along c), which is too rough to count as a value, and the plasmon gets none either.", "Up to 8 eV, the mean ε₂ of the transitions between bands has local peaks of 16 at 1.6 eV and 13 at 4.0 eV. It first reaches 1 at 0.87 eV.", "At 633 nm, depending on the polarisation, it reflects 35% along a, 34% along b and 40% along c, a contrast of 7 points by the unrounded values.", "The absorption of a small sphere of it in water has no strong, clear peak between 0.5 and 5 eV, but rises to 79 μm² per μm³ by 5 eV. The sphere's plasmon needs ε₁ near −3.5 and a small ε₂.", "From 3.97 eV to 4.24 eV, ε₁ is negative for one polarisation and positive for another. But to count as hyperbolic it has to be larger in size than ε₂ in both, and no such range is 0.05 eV wide. Within that stretch it comes nearest at 4.11 eV, where ε is 2.1 + 11i along a, −2.2 + 12i along b and 0.60 + 15i along c.", "The remaining notes are on the crystal's structure and ground state.", "The ground state's bands, in r²SCAN+rVV10, touch or overlap only slightly, and that functional can close a real gap.", "Spin–orbit coupling takes the ground state's density of states at the Fermi level from 0.08 to 0.11 per eV per atom."]}, "run_times": {"this_property": ["r²SCAN+rVV10 single point with independent-particle optics (12 atoms, 160 k-points, 80-point k-mesh for the optics, 168 bands, k·p interpolation between the k-points): 49 s on 16 vCPUs (Intel Xeon)."]}}